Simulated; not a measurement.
{"formula": "BaGd2CuO5", "space_group": "Pnma", "property": "relaxed structure and ground state", "method": {"name": "r²SCANh", "program": "dft", "in_general": "The crystal is relaxed with density functional theory in a plane-wave PAW code, using r²SCANh, a hybrid of r²SCAN with a tenth of exact exchange, with spin. DFT starts from a learned potential's guess (PET-MAD or PET-OMat) where that lies near the starting structure, and from the starting structure too where the guess goes far. A few collinear magnetic orders are tried wherever a moment survives, and the relaxation keeps the starting symmetry unless such an order lowers it. All this is at 0 K, for perfectly ordered crystals, without zero-point energy, spin–orbit coupling, a Hubbard U or long-range dispersion forces. Here r²SCAN relaxes each crystal first and searches its magnetic orders. r²SCANh then relaxes it again on a coarser k-mesh, and its energy is corrected to the usual mesh by the change that r²SCAN shows between the two. That leaves an error of about 2 meV per atom in an insulator, and up to 20 in a metal. Where both functionals give a crystal no moments and a gap of over 0.15 eV, and r²SCAN shows that the coarser mesh displaces its structure, that is corrected in the same way."}, "values": {"volume_Å3_per_atom": 14.07, "density_g_per_cm3": 7.81, "formation_energy_eV_per_atom": -2.927, "band_gap_eV": 2.93, "least_direct_gap_eV": 3.01, "magnetic_order": "antiferromagnetic", "net_spin_moment_μB_per_formula_unit": 0.0, "largest_atomic_spin_moment_μB": 6.89}, "structure": {"cell": {"a": 12.272, "b": 5.71, "c": 7.227}, "sites": [["Ba", "4c", 0.0944, 0.25, 0.0685], ["Gd", "4c", 0.2117, 0.25, 0.6139], ["Gd", "4c", 0.4258, 0.25, 0.895], ["Cu", "4c", 0.3396, 0.25, 0.2839], ["O", "4c", 0.401, 0.25, 0.5775], ["O", "8d", 0.0675, 0.5099, 0.667], ["O", "8d", 0.228, 0.0073, 0.3516]], "relaxed_in": "r²SCANh", "starting_structure": "a calculated one from the Materials Project", "before_relaxation": {"space_group": "Pnma", "cell": {"a": 12.377, "b": 5.767, "c": 7.337}, "sites": [["Ba", "4c", 0.0938, 0.25, 0.0722], ["Gd", "4c", 0.2124, 0.25, 0.6149], ["Gd", "4c", 0.4259, 0.25, 0.8962], ["Cu", "4c", 0.339, 0.25, 0.2835], ["O", "4c", 0.4001, 0.25, 0.5825], ["O", "8d", 0.0673, 0.5079, 0.6662], ["O", "8d", 0.2276, 0.0059, 0.3545]]}}, "notes_on_the_results": {"notes": ["Relaxed BaGd₂CuO₅: space group Pnma, 36 atoms in the primitive cell, 14.07 Å³ per atom, 7.81 g/cm³", "Neighbours: Ba has 11 O at 2.60 to 3.28 Å. Gd1 has 7 O (3 at 2.34, 2 at 2.36 and 2 at 2.38 Å). Gd2 has 7 O at 2.31 to 2.41 Å and 1 Cu at 3.00 Å. Cu has 5 O (2 at 1.97, 2 at 2.01 and 1 at 2.25 Å) and 2 Gd at 2.86 and 3.00 Å [CuO₅ square pyramid]. O1 has 1 Cu at 2.25 Å, 2 Gd at 2.31 and 2.34 Å and 3 Ba (1 at 2.60 and 2 at 2.86 Å). O2 and O3 have 1 Cu at 1.97 to 2.01 Å, 3 Gd at 2.33 to 2.41 Å and 2 Ba at 2.97 to 3.28 Å. The shortest Ba–Cu distance is 3.30 Å, Gd–Gd 3.32 Å, Ba–Gd 3.59 Å and Ba–Ba 3.81 Å.", "Formation energy: −2.927 eV per atom, from bcc Ba (space group Im-3m), ferromagnetic hcp Gd (space group P6_3/mmc), fcc Cu (space group Fm-3m) and O₂ molecules.", "Magnetism: antiferromagnetic, with no net moment. Cu spins are parallel out to 5.71 Å, and opposed in all of the Cu–Cu pairs at 5.78 Å and in all at 6.16 Å. Gd spins are opposed in all of the Gd1–Gd2 pairs at 3.32 Å and in none at 3.51 Å. The moments within atomic spheres, whose radii are about 0.4 of each atom's shortest bond and so grow with it, are Gd1 ±6.89, Gd2 ±6.88, Cu ±0.68, O2 ±0.09, O3 ±0.09 μB. r²SCAN searched the magnetic orders from 64 collinear starts, and its best with opposed spins was then relaxed in r²SCANh, as were parallel spins. In r²SCANh it lies 4.6 meV per Gd or Cu atom below them. In r²SCAN itself, the best order with opposed spins lies 8.4 meV per Gd or Cu atom below parallel spins.", "r²SCAN had relaxed the crystal to 14.13 Å³ per atom.", "Band gap (r²SCANh): 2.93 eV, indirect, from the zone-boundary point k = (0.5, 0, 0) to a point near k = (0.5, 0.37, 0). The least direct gap is 3.01 eV, at a point near k = (0.5, 0.37, 0). On this structure r²SCAN's gap is 1.54 eV, from the zone-boundary point k = (0.5, 0, 0.5) to the zone-boundary point k = (0.5, 0.5, 0.5), and its least direct gap is 1.66 eV. Here k is in the reciprocal axes of the conventional cell."]}, "run_times": {"this_calculation": ["The learned potential PET-OMat, first guess at the structure, which DFT may not use (36 atoms): 17 s on 4 vCPUs (AMD EPYC).", "r²SCAN single point, 3 runs (36 atoms, spin-polarised): from 53 s (16 k-points) to 88 s (18 k-points) on 4 vCPUs, summing to 3.4 min.", "r²SCAN single point, 74 runs (spin-polarised): from 11 s (36 atoms, 24 k-points, light settings) to 2.4 min (36 atoms, 96 k-points) on 16 vCPUs, summing to 52 min.", "r²SCAN relaxation (36 atoms, 40 k-points, spin-polarised, 5 steps): 63 s on 16 vCPUs (Intel Xeon).", "r²SCANh single point, 2 runs (36 atoms, 18 k-points, spin-polarised): 72 s to 1.8 min each on 32 vCPUs (Intel Xeon).", "PBEsol+U single point, 4 runs (36 atoms, 6 k-points, spin-polarised): 18 to 34 s each on 4 vCPUs (Intel Xeon), summing to 1.7 min.", "PBEsol+U search for the lowest filling of the orbitals, 2 runs (36 atoms, 6 k-points, spin-polarised, light settings): 2.1 to 2.8 min each on 4 vCPUs (Intel Xeon).", "r²SCANh single point, 2 runs (36 atoms, 18 k-points, spin-polarised): 6.8 to 8.0 min each on 32 vCPUs.", "r²SCANh relaxation, 2 runs (36 atoms, 18 k-points, spin-polarised, 5 steps): 3.6 to 6.5 min each on 32 vCPUs (Intel Xeon).", "r²SCAN single point with band energies, 3 runs (36 atoms, 105 k-points, spin-polarised): from 1.7 min (bands at 31 k-points) to 2.3 min (bands at 77 k-points) on 16 vCPUs, summing to 6.0 min.", "r²SCANh single point with band energies (36 atoms, 18 k-points, bands at 7 k-points, spin-polarised): 3.0 min on 32 vCPUs (Intel Xeon).", "Together these used 33 vCPU-hours."]}}